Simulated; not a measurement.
{"formula": "TaRhZn", "space_group": "P6_3/mmc", "property": "relaxed structure and formation energy", "method": {"name": "r²SCAN", "program": "dft", "known_error": "On alloys and other crystals with few anions or none in our tests, it missed measured formation enthalpies by 0.05 eV per atom and volumes by 1.5% on average. Its competing phases and elements may have used any of our builds. Put on one zero, their energies agreed within 0.13 meV per atom in nine of ten, but about one magnetic run in fifty ended in another state."}, "notes": ["A learned potential took the relaxation's first steps, and DFT finished it. No distortion of lower symmetry was looked for, except any that an order of spins or orbitals brings, so the crystal may be unstable against one.", "The values with spin–orbit coupling rest on a further run, with no atom moved. All the others leave it out.", "The hull is built from a list of measured and predicted phases of these elements, in the same method. Most of those were relaxed by a learned potential and then loosely by DFT, which in a few left the potential's cell as it was.", "In our tests the cohesive energies of 22 transition metals missed by 0.4 eV per atom on average, and a compound carries its elements' errors in proportion.", "The states at the Fermi level are averaged over about 0.1 eV.", "The formation energy is relative to bcc Ta, fcc Rh and hcp Zn.", "Our list of phases has no other structure of this formula, so none was compared."], "structure": {"cell": {"a": 4.387, "c": 5.329}, "sites": [["Ta", "2a", 0, 0, 0], ["Rh", "2c", "1/3", "2/3", 0.25], ["Zn", "2d", "1/3", "2/3", 0.75]], "relaxed_in": "r²SCAN", "before_relaxation": {"source": "a calculated one from the Alexandria database", "space_group": "P6_3/mmc", "cell": {"a": 4.421, "c": 5.392}, "sites": [["Ta", "2a", 0, 0, 0], ["Rh", "2c", "1/3", "2/3", 0.25], ["Zn", "2d", "1/3", "2/3", 0.75]]}}, "values": {"formation_energy_eV_per_atom": -0.396, "energy_above_hull_meV_per_atom": 89, "cohesive_energy_eV_per_atom": 5.35, "band_gap_eV": 0.0, "states_at_fermi_level_per_eV_per_atom": 0.63, "unenhanced_sommerfeld_coefficient_mJ_per_K2_per_mol_of_atoms": 1.48, "density_g_per_cm3": 13.06, "volume_Å3_per_atom": 14.8, "magnetic_order": "none", "formation_energy_with_spin_orbit_eV_per_atom": -0.395, "band_gap_with_spin_orbit_eV": 0.0, "states_at_fermi_level_with_spin_orbit_per_eV_per_atom": 0.62, "dimensions_of_bonding": 3, "is_polar": false, "nearest_neighbours_Å": {"Rh–Zn": 2.53, "Ta–Ta": 2.66}, "neighbours": {"Ta": "2 Ta at 2.66 Å, 6 Rh at 2.86 Å and 6 Zn at 2.86 Å", "Rh": "5 Zn (3 at 2.53 and 2 at 2.66 Å) and 6 Ta at 2.86 Å", "Zn": "5 Rh (3 at 2.53 and 2 at 2.66 Å) and 6 Ta at 2.86 Å"}, "shortest_distances_of_other_pairs_Å": {"Rh–Rh": 3.68, "Zn–Zn": 3.68}, "lowest_mixture_of_other_formulas": [{"formula": "TaRh2Zn", "space_group": "I4/mmm", "share_of_atoms": 0.65, "formation_energy_eV_per_atom": -0.652, "structure_is_from": "OQMD"}, {"formula": "Ta6Zn7", "space_group": "R-3m", "share_of_atoms": 0.317, "formation_energy_eV_per_atom": -0.154, "structure_is_from": "the Materials Project"}, {"formula": "Ta3Rh", "space_group": "Pm-3n", "share_of_atoms": 0.033, "formation_energy_eV_per_atom": -0.364, "structure_is_by_analogy": true}], "energy_above_that_mixture_meV_per_atom": 89}, "notes_on_the_results": {"notes": ["No lower state came from starting with parallel or opposed spins."]}, "run_times": {"relaxation_and_ground_state": ["The learned potential PET-MAD, first guess at the structure, which DFT may not use (6 atoms): 13 s on 4 vCPUs (Intel Xeon).", "r²SCAN single point, 11 runs: from 6 s (6 atoms, 135 k-points, spin-polarised) to 45 s (12 atoms, 256 k-points, spin-polarised, light settings) on 4 vCPUs, summing to 3.1 min.", "r²SCAN single point (12 atoms, 256 k-points, spin-polarised, light settings): 13 s on 16 vCPUs (Intel Xeon).", "r²SCAN relaxation, 2 runs (6 atoms): 8 s (567 k-points, 6 steps) and 10 s (1,089 k-points, 5 steps) on 4 vCPUs (Intel Xeon).", "r²SCAN single point with band energies (6 atoms, 648 k-points, bands at 209 k-points): 26 s on 4 vCPUs (AMD EPYC).", "r²SCAN single point with density of states (6 atoms, 294 k-points, 2,352-point k-mesh for the density of states): 8 s on 4 vCPUs (Intel Xeon).", "r²SCAN+SOC single point with density of states (6 atoms, 294 k-points, 2,352-point k-mesh for the density of states): 11 s on 16 vCPUs (Intel Xeon).", "Together these used 23 vCPU-minutes."]}}